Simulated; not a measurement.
{"formula": "Sm3Ru", "space_group": "Pnma", "property": "electric field gradients and quadrupole couplings", "method": {"name": "r²SCAN", "program": "our DFT code", "known_error": "In our tests on 74 crystals, 83 quadrupole couplings of various elements lay typically 10% from the measured ones, and within 25% four times in five, though small ones can be far off."}, "notes": ["The gradients are for atoms at rest. Vzz is the tensor's principal value of largest size. A coupling is the size of eQVzz/h, for the isotope's tabulated quadrupole moment Q (Stone, IAEA, INDC(NDS)-0833, 2021). A site's number counts its element's sites in the structure's order.", "In our tests on five metals of lanthanides with 4f in the core, each relaxed in both codes, our DFT code's and VASP's gradients at atoms other than the lanthanide and Pt differed by up to a quarter, and small ones and their asymmetries by more.", "Any hyperfine field from the 4f moments of Sm is left out.", "The remaining notes are on the crystal's structure and ground state.", "Sm is calculated as trivalent, with its 4f electrons held in the core, so their moment and levels are left out. Its PAW file is pslibrary's, regenerated with an added f projector that was set by agreement with VASP."], "caution": "Some of these results are doubtful; see the notes after them.", "structure": {"cell": {"a": 7.336, "b": 9.494, "c": 6.463}, "sites": [["Sm", "4c", 0.0468, 0.25, 0.1394], ["Sm", "8d", 0.1758, 0.0675, 0.6727], ["Ru", "4c", 0.389, 0.25, 0.9603]], "relaxed_in": "r²SCAN", "starting_structure": "a calculated one from the Materials Project"}, "values": {"sites": {"Sm1": {"Vzz_1e21_V_per_m2": null}, "Sm2": {"Vzz_1e21_V_per_m2": null}, "Ru": {"Vzz_1e21_V_per_m2": 5.31, "asymmetry": 0.79, "Vzz_axis": "at 20° to its shortest bond (to Sm)", "isotope": "101Ru", "quadrupole_coupling_size_MHz": 59.0, "highest_NQR_line_MHz": 16.2}}}, "ground_state": {"method": "r²SCAN", "program": "our DFT code", "energy_above_hull_meV_per_atom": 0, "magnetic_order_without_4f_moments": "none"}, "notes_on_the_results": {"notes": ["In 10²¹ V/m², Vzz comes out as +6.49 (asymmetry 0.16) at Sm1 and −8.6 (asymmetry 0.60) at Sm2. That isn't given as a value, since the 4f electrons are frozen as a round shell, which leaves out their own gradient.", "By Löwdin's projections, Ru's d orbitals hold 7.58 electrons, and dxy + dx²−y² − (dxz + dyz)/2 − dz² is −0.01, with z along the axis of Vzz. These counts move charge from anions to cations, so they compare only between sites with like neighbours, and to about 0.03 electron. A positive imbalance makes Vzz more positive, but uneven p orbitals, which aren't counted, often outweigh it."]}, "run_times": {"this_property": ["Our DFT code, r²SCAN single point with electric field gradients, 2 runs (16 atoms): 15 s (200 k-points) and 27 s (420 k-points) on 16 vCPUs (AMD EPYC).", "Our DFT code, r²SCAN single point (16 atoms, 200 k-points): 23 s on 16 vCPUs (AMD EPYC).", "Together these used 17 vCPU-minutes."]}}